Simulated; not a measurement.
{"material": "amorphous Ta₃₆Ti₂₉Nb₂₈Te₇ oxide", "family": "optical oxide films and glasses", "design": {"base": "Ta", "second": "Ti", "second_percent": 29, "third": "Nb", "third_percent": 28, "fourth": "Te", "fourth_percent": 7}, "nominal_atomic_percent": {"Nb": 8.43, "O": 69.88, "Ta": 10.84, "Te": 2.11, "Ti": 8.73}, "method": "One cell of this glass, which learned potentials quenched from the melt and DFT then relaxed. One cell's values scatter about the glass's. Springs kept the hot anions from pairing. So fast a quench leaves more disorder than a real glass has, and the composition may really crystallise or unmix. VASP then calculated the cells in r²SCAN+rVV10 at one k-point, without spin. A cell counts as relaxed if no force is over 0.15 eV/Å. A learned potential proposes how the ions follow a strain or a field, and directions in which it slides are pinned. That can leave one cell's modulus a fifth too high. The moduli are Voigt's averages, an upper bound. Neighbours are counted within 1.32 times the cation's usual distance to its three nearest anions, and their means are over the cations. The mean bond length averages each kind of bond's median. The formation energy is from the elements' crystals and molecules, whose runs had their own cutoff and k-meshes, with no correction. The electrons' responses are plain r²SCAN's. The spectrum is of independent electrons on a finer mesh, with the empty bands raised by HSE06's shift. Tauc's line is fitted where α is 30,000 to 200,000 per cm, and no gap is given where it ends well below the cells' lowest transitions. The index is at 633 nm, from ε∞ in a finite field, with that spectrum's dispersion.", "check_against_measurements": {"summary": "Against measurements on dense films and bulk glasses of oxides and oxynitrides, this method's mean error, and its root-mean-square error in a change, were: density 1% low and 5% (45 cases); Young's modulus 18% low and 21% (29 cases); index 1% high and 3% (34 cases); dielectric constant κ 3% low and 37% (76 cases); Tauc gap 13% low and 23% (31 cases, and 1 with no value). Over amorphous materials of all sorts, they were 1% high and 2% for 50 bond lengths, and 1% high and 13% for 53 coordination numbers. No formation energy or thermal conductivity was compared.", "properties": {"density": {"bar": "met", "least_change_taken_as_resolved": "12%"}, "Young's modulus": {"bar": "missed, with an error in a change of 21% (23% among films), against a bar of 11% and 64% for predicting no change", "least_change_taken_as_resolved": "26%"}, "refractive index": {"bar": "missed, with an error in a change of 4.1% among films, against a bar of 3.5% and 19% for predicting no change", "least_change_taken_as_resolved": "7%"}, "dielectric constant κ": {"bar": "missed, with an error in a change of 37% (45% among films), against a bar of 15% and 90% for predicting no change", "least_change_taken_as_resolved": "57%"}, "Tauc gap": {"bar": "missed, with an error in a change of 23%, against a bar of 9% and 39% for predicting no change", "least_change_taken_as_resolved": "26%"}, "mean bond length": {"bar": "missed, with an error in a change of 2.7% among films, against a bar of 2% and 22% for predicting no change", "least_change_taken_as_resolved": "4%"}, "mean coordination number": {"bar": "missed, with an error in a change of 13% (15% among films), against a bar of 10% and 69% for predicting no change", "least_change_taken_as_resolved": "17%"}}}, "atoms_in_the_cell": {"Nb": 9, "O": 72, "Ta": 11, "Te": 2, "Ti": 9}, "density_g_per_cm3": 5.393, "youngs_modulus_gpa": 77.541, "mean_coordination": 5.452, "mean_bond_length_angstrom": 1.959, "formation_energy_ev_per_atom": -2.93, "static_dielectric_constant": 19.989, "refractive_index": 2.166, "tauc_gap_ev": 4.279, "bulk_modulus_gpa": 70.637, "shear_modulus_gpa": 29.438, "electronic_dielectric_constant": 4.459, "hse06_gap_between_levels_at_gamma_ev": 4.294, "failures": [], "structure_from_the_learned_potential": {"cubic_cell_side_angstrom": 11.317, "positions_angstrom": {"Nb": [[1.987, 9.473, 10.999], [2.314, 8.917, 3.204], [3.835, 1.6, 5.987], [10.195, 2.783, 6.581], [1.529, 6.105, 9.986], [4.038, 9.706, 6.238], [8.043, 1.398, 8.672], [4.466, 4.778, 0.307], [10.774, 7.997, 1.328]], "O": [[5.107, 6.517, 11.304], [8.702, 10.653, 0.033], [8.816, 1.079, 6.91], [11.131, 9.146, 7.044], [9.062, 1.561, 10.212], [6.535, 4.949, 6.085], [1.214, 8.694, 4.717], [10.057, 1.685, 3.921], [7.351, 11.029, 8.779], [2.23, 10.815, 3.292], [0.093, 1.937, 10.557], [2.222, 5.103, 8.59], [9.028, 4.125, 10.909], [4.719, 7.192, 8.597], [5.363, 2.537, 6.659], [3.072, 2.772, 7.625], [4.134, 3.407, 10.372], [11.239, 1.165, 6.462], [0.119, 4.037, 5.694], [1.41, 4.486, 3.356], [4.02, 4.337, 2.031], [1.983, 5.867, 6.224], [9.02, 7.643, 0.557], [4.385, 0.968, 8.963], [1.341, 8.657, 1.494], [6.501, 8.748, 9.898], [0.225, 7.635, 10.691], [2.428, 2.95, 5.347], [4.37, 4.766, 4.465], [1.475, 9.725, 9.227], [2.956, 11.29, 6.532], [6.642, 9.142, 1.238], [0.57, 7.257, 8.285], [8.844, 3.477, 5.585], [7.269, 7.272, 7.562], [5.116, 0.143, 5.489], [5.599, 7.285, 3.067], [10.147, 9.374, 2.387], [4.518, 2.313, 4.239], [5.093, 11.292, 2.723], [7.102, 1.978, 4.513], [2.633, 1.975, 2.431], [10.295, 10.527, 4.812], [9.77, 4.468, 3.442], [6.337, 4.116, 0.447], [9.009, 8.687, 9.326], [11.151, 9.936, 11.006], [3.987, 9.82, 10.338], [2.792, 7.707, 10.478], [8.429, 2.791, 1.834], [2.699, 8.566, 6.823], [2.602, 5.343, 11.301], [0.286, 3.448, 8.071], [0.098, 4.909, 10.3], [9.242, 3.167, 8.278], [6.578, 9.739, 4.093], [4.023, 9.067, 4.434], [6.584, 2.446, 9.095], [3.811, 9.31, 1.848], [2.837, 7.008, 3.412], [11.034, 6.608, 2.449], [5.204, 4.754, 8.271], [4.844, 7.098, 5.957], [2.174, 11.094, 0.532], [8.052, 0.132, 2.963], [10.636, 0.605, 1.485], [4.355, 1.027, 0.483], [8.51, 9.787, 6.734], [7.004, 4.284, 3.411], [10.997, 6.654, 5.314], [10.386, 10.842, 8.671], [5.58, 9.519, 7.333]], "Ta": [[0.981, 7.592, 6.325], [9.827, 11.224, 3.098], [4.775, 3.019, 8.643], [10.182, 10.873, 6.672], [7.353, 9.095, 7.99], [7.925, 9.023, 11.209], [10.993, 8.963, 9.088], [10.424, 3.346, 9.871], [2.977, 3.499, 3.425], [6.043, 3.657, 4.837], [1.71, 4.12, 6.934]], "Te": [[8.016, 4.506, 1.201], [5.139, 0.074, 10.425]], "Ti": [[3.295, 0.292, 1.965], [5.51, 9.105, 2.723], [4.689, 7.888, 10.132], [8.715, 2.867, 3.723], [6.323, 0.209, 3.995], [4.391, 6.667, 4.225], [10.387, 0.353, 11.08], [11.173, 5.34, 3.975], [5.796, 6.234, 7.222]]}}, "structure_relaxed_by_dft": {"cubic_cell_side_angstrom": 11.282, "positions_angstrom": {"Nb": [[2.022, 9.488, 10.982], [2.4, 8.805, 3.119], [3.769, 1.564, 5.942], [10.092, 2.799, 6.526], [1.519, 6.103, 9.938], [4.05, 9.632, 6.188], [7.993, 1.413, 8.65], [4.444, 4.775, 0.321], [10.729, 7.979, 1.321]], "O": [[5.121, 6.515, 0.024], [8.704, 10.648, 0.02], [8.772, 1.079, 6.877], [11.116, 9.13, 7.025], [9.03, 1.586, 10.185], [6.479, 4.922, 6.091], [1.26, 8.587, 4.631], [10.047, 1.73, 3.943], [7.331, 10.986, 8.76], [2.388, 10.723, 3.285], [0.108, 1.935, 10.481], [2.203, 5.079, 8.549], [8.986, 4.156, 10.866], [4.708, 7.15, 8.626], [5.295, 2.468, 6.644], [3.004, 2.738, 7.589], [4.068, 3.387, 10.368], [11.202, 1.216, 6.464], [0.064, 4.048, 5.657], [1.365, 4.54, 3.35], [4.032, 4.36, 2.061], [1.944, 5.855, 6.169], [8.991, 7.603, 0.537], [4.34, 0.948, 9.013], [1.346, 8.622, 1.46], [6.493, 8.732, 9.854], [0.184, 7.591, 10.644], [2.371, 2.946, 5.317], [4.323, 4.73, 4.525], [1.505, 9.722, 9.206], [2.937, 11.228, 6.509], [6.652, 9.111, 1.216], [0.606, 7.247, 8.273], [8.721, 3.476, 5.535], [7.274, 7.228, 7.563], [5.063, 0.113, 5.421], [5.679, 7.2, 3.094], [10.125, 9.373, 2.367], [4.464, 2.283, 4.194], [5.073, 11.151, 2.675], [7.041, 1.93, 4.481], [2.522, 2.045, 2.437], [10.33, 10.529, 4.801], [9.681, 4.449, 3.411], [6.312, 4.077, 0.413], [8.999, 8.688, 9.285], [11.145, 9.895, 10.984], [4.023, 9.837, 10.369], [2.789, 7.718, 10.44], [8.365, 2.788, 1.796], [2.685, 8.544, 6.779], [2.617, 5.371, 11.268], [0.214, 3.49, 8.026], [0.125, 4.88, 10.28], [9.149, 3.174, 8.236], [6.631, 9.691, 4.073], [4.089, 8.949, 4.392], [6.511, 2.419, 9.076], [3.873, 9.018, 1.788], [2.902, 6.917, 3.384], [10.982, 6.597, 2.451], [5.163, 4.708, 8.264], [4.85, 7.106, 5.995], [2.188, 11.078, 0.614], [8.068, 0.174, 2.936], [10.65, 0.631, 1.475], [4.362, 1.096, 0.527], [8.507, 9.771, 6.701], [6.928, 4.256, 3.397], [10.888, 6.657, 5.31], [10.385, 10.836, 8.665], [5.575, 9.489, 7.298]], "Ta": [[0.955, 7.584, 6.268], [9.844, 11.223, 3.093], [4.679, 2.982, 8.637], [10.173, 10.869, 6.672], [7.349, 9.068, 7.957], [7.935, 9.008, 11.14], [10.998, 8.929, 9.076], [10.378, 3.344, 9.816], [2.933, 3.568, 3.443], [6.005, 3.619, 4.845], [1.668, 4.112, 6.893]], "Te": [[7.967, 4.511, 1.177], [5.162, 0.116, 10.465]], "Ti": [[3.283, 0.443, 1.996], [5.547, 9.008, 2.696], [4.687, 7.88, 10.155], [8.634, 2.811, 3.674], [6.299, 0.16, 3.952], [4.445, 6.641, 4.252], [10.38, 0.364, 11.023], [11.063, 5.335, 3.974], [5.78, 6.208, 7.254]]}}, "run_times": ["melt and quench on the learned potential PET-MAD-S 1.6 (with VASP's single points, to correct its pressure), 6 runs (99 to 103 atoms): 4,501 to 12,977 s each on 4 vCPUs (AMD EPYC, Intel Xeon).", "r²SCAN+rVV10 relaxation in VASP, 6 runs (99 to 103 atoms): 997 to 5,837 s each on 16 vCPUs (AMD EPYC, Intel Xeon).", "r²SCAN response to a field in VASP, 4 runs (103 atoms): 1,398 to 3,985 s each on 16 vCPUs (AMD EPYC, Intel Xeon).", "r²SCAN+rVV10 force constants in VASP, 4 runs (103 atoms): 784 to 1,145 s each on 16 vCPUs (AMD EPYC, Intel Xeon).", "r²SCAN+rVV10 elastic constants in VASP, 6 runs (99 to 103 atoms): 1,402 to 1,668 s each on 16 vCPUs (AMD EPYC, Intel Xeon).", "HSE06 levels in VASP, 4 runs (103 atoms): 232 to 419 s each on 16 vCPUs (AMD EPYC, Intel Xeon).", "r²SCAN optical spectrum in VASP, 4 runs (103 atoms): 831 to 1,450 s each on 16 vCPUs (AMD EPYC)."]}